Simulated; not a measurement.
{"material": "Pnma TiSi(110) on P2₁/c MoO₂(10-1)", "family": "joints between two conductors", "design": {"substrate": "MoO2", "film": "TiSi", "fit": 1}, "method": "One abrupt interface between two stoichiometric slabs in vacuum, at 0 K, with the film strained to the substrate. Indices are on the axes of each space group's standard setting. Each crystal was relaxed beforehand in r²SCAN+rVV10 in VASP. The learned potential PET-MAD ranked its faces and endings, and with D3 chose the arrangement, and but for magnetic metals and some other magnets set the film's thinning and inner displacements and each slab's far face, which DFT holds as they are. r²SCAN+rVV10 in our DFT code (PAW, 480 eV, dipole correction) relaxed up to 6 Å on each side of the interface, and the same atoms of each slab alone, for up to three pairs of endings. The values are those of the pair with the highest work of separation less the cost of its two cuts, which is the potential's less what the bare slabs gain in DFT.", "check_against_measurements": {"summary": "The works were compared with published values for 30 pairs. The 6 pairs of solid elements, whose values rest on estimated surface energies, were 0.27 J/m² off (root mean square), but the 24 of a metal on a carbide, nitride or boride, mostly measured as liquid drops and then raised by 28% (the median by which the solid metals' calculated surface energies exceed their liquids' measured surface tensions), were 1.3 J/m² too high on average, and their differences hardly beat predicting none (1.15 against 1.26 J/m²). The work functions of 41 faces, nearly all of elements, were 0.31 eV off, and 0.11 eV too low on average. Works between other compounds, and the distance, are unchecked. About a fifth of the library was added after this comparison: most of its magnets, ordered alloys and semimetals, every crystal of over 24 atoms, and those with Pr, Nd or a noble gas.", "properties": {"work of separation": {"bar": "missed, with an error in a change of 1.18 J/m², against a bar of 0.45 and 1.44 for predicting no change", "least_change_taken_as_resolved": "1.45 J/m²"}, "contact potential": {"bar": "missed, with an error in a change of 0.41 eV, against a bar of 0.30 and 0.82 for predicting no change", "least_change_taken_as_resolved": "0.45 eV"}}}, "warnings": ["MoO₂ is taken to have no magnetic order, and so has no spin here, whether or not r²SCAN would give it a moment.", "Nothing tests how far the two crystals would react in time, or whether this interface could be grown. Other faces, endings or oxygen contents can give very different values."], "caution": "Some of these results are doubtful; see the notes after them.", "substrate": {"formula": "MoO2", "space_group": "P2_1/c", "lattice_lengths_A": [5.534, 4.865, 5.636], "face": "(10-1)", "cells_in_the_ending": 1, "outer_planes_before_relaxing": "O₂, Mo₂ at 1.1 Å, O₂ at 2.2 Å, O₂ at 2.5 Å (the cut goes through a plane of O₃, and leaves it partly filled, with O₂)", "on_the_relaxed_bare_face": "each element's outermost atom lies at a depth of 0.0 Å for O and 1.2 Å for Mo", "bare_work_function_eV": 4.81}, "film": {"formula": "TiSi", "space_group": "Pnma", "lattice_lengths_A": [6.5, 3.627, 4.988], "face": "(110)", "cells_in_the_ending": 1, "outer_planes_before_relaxing": "Ti, Si₂ at 0.6 Å, Ti at 1.1 Å, Ti at 1.6 Å", "on_the_relaxed_bare_face": "each element's outermost atom lies at a depth of 0.0 Å for Ti and 0.1 Å for Si", "note": "The lattice lengths are the unstrained crystal's, and the bare levels the strained film's.", "bare_work_function_eV": 4.08}, "fit": "3 cells of TiSi(110) on 4 of MoO₂(10-1), with [001] along [010], in 108.4 Å² and 216 atoms; the film is strained by −0.2% and −2.5% in the plane and +0.8% along its normal", "values": {"work_of_separation_J_per_m2": 2.17, "shortest_distance_across_A": 1.71, "contact_potential_eV": -0.73}, "standard_errors": {"work_of_separation_J_per_m2": 0.02, "contact_potential_eV": 0.14}, "definitions": {"work_of_separation_J_per_m2": "The energy to part the interface into two relaxed slabs, with the film still strained.", "shortest_distance_across_A": "The shortest distance between an atom of the substrate and one of the film.", "contact_potential_eV": "The film's work function less the substrate's, on the bare faces that join.", "standard_errors": "Rough allowances for tied endings, a field in a slab, charge in r²SCAN's bands or a semimetal's gap on the k-mesh. They aren't statistical, and leave out the method's own error."}, "search": ["the learned potential PET-MAD, with D3's dispersion, relaxed 64 placings of 2 pairs of endings, and has a work of separation of 2.10 J/m² for this one", "MoO₂ ends, before relaxing and in one cell of its face, in O₂, Mo₂ at 1.1 Å, O₂ at 2.2 Å, O₂ at 2.5 Å (the cut goes through a plane of O₃, and leaves it partly filled, with O₂)", "TiSi ends, before relaxing and in one cell of its face, in Ti, Si₂ at 0.6 Å, Ti at 1.1 Å, Ti at 1.6 Å"], "other_endings": ["in the same DFT with TiSi ending in Si, Ti at 0.4 Å, Ti at 0.9 Å, Si₂ at 1.4 Å (the cut goes through a plane of Si₂, and leaves it partly filled, with Si), which ranks 0.02 J/m² behind: contact potential −0.45 eV and work of separation 2.20 J/m², with a bare work function of 4.36 eV for TiSi and Si–O nearest across (its joined cell's furthest atom, of Si, moved 1.92 Å; less sure, for a rearranged joined cell and a rearranged bare slab)", "another pair of endings ties with the first, in this ranking or in the potential's alone, so its values could have come first"], "bonding": "shortest distance across 1.71 Å (Si–O, the film's atom first); contacts within 1.17 times their covalent radii and 0.7 Å of both atoms' shortest: Si–O 2.8 per nm² at 1.71–1.84 Å, Ti–O 12.9 per nm² at 1.87–2.34 Å, Si–Mo 4.6 per nm² at 2.45–2.62 Å, Ti–Mo 1.8 per nm² at 2.57–2.65 Å", "structure": {"cell_A": [[4.865, 0.0, 0.0], [0.0, 22.275, 0.0], [0.0, 0.0, 38.4]], "symbols": "O O Mo Mo O O O O Mo Mo O O O O Mo Mo O O O O Mo Mo O O O O Mo Mo O O O O Mo Mo O O O O Mo Mo O O O O Mo Mo O O O O Mo Mo O O O O Mo Mo O O O O Mo Mo O O O O Mo Mo O O O O Mo Mo O O O O Mo Mo O O O O Mo Mo O O O O Mo Mo O O O O Mo Mo O O O O Mo Mo O O O O Mo Mo O O O O Mo Mo O O Ti Si Si Ti Ti Si Si Ti Ti Si Si Ti Ti Si Si Ti Ti Si Si Ti Ti Si Si Ti Ti Si Si Ti Ti Si Si Ti Ti Si Si Ti Ti Si Si Ti Ti Si Si Ti Ti Si Si Ti Ti Si Si Ti Ti Si Si Ti Ti Si Si Ti Ti Si Si Ti Ti Si Si Ti Ti Si Si Ti Ti Si Si Ti Ti Si Si Ti Ti Si Si Ti Ti Si Si Ti Ti Si Si Ti Ti Si Si Ti", "substrate_atoms": 120, "positions_from_the_learned_potential_A": [[2.5, 3.88, 6.94], [3.0, 1.2, 7.24], [2.45, 5.24, 8.26], [2.5, 2.65, 8.41], [1.34, 1.17, 9.14], [1.3, 3.98, 9.3], [3.79, 5.32, 9.56], [3.87, 2.63, 9.69], [0.01, 1.04, 10.67], [4.82, 4.14, 10.79], [0.97, 2.56, 11.65], [1.08, 5.42, 11.81], [3.49, 1.2, 11.99], [3.4, 4.05, 12.15], [2.39, 2.47, 13.05], [2.47, 0.0, 13.21], [1.42, 4.0, 14.05], [1.32, 1.28, 14.19], [3.74, 2.65, 14.47], [3.85, 5.44, 14.63], [0.09, 3.9, 15.46], [4.85, 1.45, 15.57], [0.96, 5.44, 16.45], [1.19, 2.68, 16.55], [3.77, 4.04, 17.16], [3.48, 1.24, 17.02], [2.36, 5.25, 17.84], [2.54, 2.72, 18.11], [1.29, 1.24, 18.99], [1.15, 3.95, 18.92], [2.5, 9.45, 6.94], [3.0, 6.76, 7.24], [2.45, 10.81, 8.26], [2.5, 8.21, 8.41], [1.34, 6.73, 9.14], [1.3, 9.55, 9.3], [3.79, 10.89, 9.56], [3.87, 8.2, 9.69], [0.01, 6.61, 10.67], [4.82, 9.7, 10.79], [0.97, 8.13, 11.65], [1.08, 10.99, 11.81], [3.49, 6.77, 11.99], [3.4, 9.62, 12.15], [2.39, 8.04, 13.05], [2.47, 5.57, 13.21], [1.43, 9.56, 14.07], [1.32, 6.85, 14.22], [3.77, 8.2, 14.43], [3.85, 11.08, 14.64], [0.04, 9.47, 15.5], [4.8, 7.01, 15.63], [1.03, 11.01, 16.42], [1.07, 8.23, 16.66], [3.49, 9.56, 16.92], [3.41, 6.87, 17.04], [2.38, 10.83, 17.93], [2.42, 8.33, 18.16], [1.25, 6.72, 19.06], [0.92, 9.72, 18.87], [2.5, 15.02, 6.94], [3.0, 12.33, 7.24], [2.45, 16.37, 8.26], [2.5, 13.78, 8.41], [1.34, 12.3, 9.14], [1.3, 15.12, 9.3], [3.79, 16.46, 9.56], [3.87, 13.77, 9.69], [0.01, 12.18, 10.67], [4.82, 15.27, 10.79], [0.97, 13.7, 11.65], [1.08, 16.56, 11.81], [3.49, 12.33, 11.99], [3.4, 15.19, 12.15], [2.39, 13.61, 13.05], [2.47, 11.14, 13.21], [1.43, 15.14, 14.04], [1.31, 12.42, 14.19], [3.75, 13.78, 14.5], [3.85, 16.61, 14.64], [0.11, 15.07, 15.48], [0.02, 12.58, 15.61], [1.09, 16.59, 16.47], [1.3, 13.86, 16.51], [3.72, 15.26, 17.02], [3.67, 12.4, 17.29], [2.5, 16.55, 18.02], [2.51, 14.07, 17.99], [1.12, 12.52, 18.55], [1.35, 15.2, 19.09], [2.5, 20.59, 6.94], [3.0, 17.9, 7.24], [2.45, 21.94, 8.26], [2.5, 19.35, 8.41], [1.34, 17.87, 9.14], [1.3, 20.69, 9.3], [3.79, 22.03, 9.56], [3.87, 19.34, 9.69], [0.01, 17.75, 10.67], [4.82, 20.84, 10.79], [0.97, 19.27, 11.65], [1.08, 22.13, 11.81], [3.49, 17.9, 11.99], [3.4, 20.75, 12.15], [2.39, 19.18, 13.05], [2.47, 16.71, 13.21], [1.43, 20.71, 14.04], [1.3, 17.98, 14.18], [3.73, 19.28, 14.46], [3.87, 22.2, 14.56], [0.0, 20.59, 15.44], [4.85, 18.12, 15.63], [0.95, 22.11, 16.4], [1.16, 19.41, 16.5], [3.47, 20.84, 16.82], [3.63, 18.17, 17.26], [2.26, 22.14, 17.78], [2.41, 19.68, 18.05], [1.29, 18.06, 18.79], [0.82, 20.78, 18.81], [3.06, 7.84, 31.46], [0.61, 6.98, 31.34], [2.92, 2.87, 31.14], [0.56, 9.48, 30.46], [1.81, 4.98, 30.04], [4.29, 4.25, 29.84], [1.86, 7.4, 29.36], [4.23, 6.64, 28.96], [2.98, 9.55, 28.54], [0.45, 8.77, 28.06], [2.94, 4.54, 27.82], [0.56, 3.79, 27.41], [1.82, 6.67, 26.92], [4.33, 5.91, 26.5], [1.9, 9.12, 26.24], [4.26, 8.35, 25.81], [2.98, 3.84, 25.35], [0.47, 3.05, 24.92], [2.91, 6.28, 24.66], [0.55, 5.5, 24.24], [1.81, 8.4, 23.8], [4.34, 7.62, 23.34], [1.88, 3.41, 23.06], [4.23, 2.66, 22.58], [2.97, 5.57, 22.24], [0.51, 4.83, 21.79], [2.92, 8.07, 21.54], [0.59, 7.19, 20.96], [1.59, 2.69, 20.57], [4.24, 9.33, 19.78], [2.93, 6.44, 19.85], [4.3, 4.34, 19.54], [3.06, 15.27, 31.46], [0.61, 14.4, 31.34], [2.92, 10.3, 31.14], [0.56, 16.9, 30.46], [1.81, 12.4, 30.04], [4.29, 11.68, 29.84], [1.86, 14.83, 29.36], [4.23, 14.07, 28.96], [2.98, 16.98, 28.54], [0.45, 16.2, 28.06], [2.94, 11.97, 27.82], [0.56, 11.21, 27.41], [1.82, 14.09, 26.92], [4.33, 13.33, 26.5], [1.9, 16.54, 26.24], [4.26, 15.77, 25.81], [2.98, 11.27, 25.35], [0.47, 10.47, 24.9], [2.92, 13.71, 24.66], [0.56, 12.92, 24.22], [1.83, 15.83, 23.8], [4.35, 15.07, 23.35], [1.93, 10.84, 23.07], [4.29, 10.04, 22.47], [3.02, 12.98, 22.27], [0.5, 12.24, 21.73], [2.93, 15.4, 21.54], [0.58, 14.71, 20.95], [1.83, 10.1, 20.64], [4.1, 16.68, 20.07], [2.06, 12.59, 20.01], [4.31, 11.99, 19.38], [3.06, 0.42, 31.46], [0.61, 21.83, 31.34], [2.92, 17.72, 31.14], [0.56, 2.05, 30.46], [1.81, 19.83, 30.04], [4.29, 19.1, 29.84], [1.86, 22.25, 29.36], [4.23, 21.49, 28.96], [2.98, 2.13, 28.54], [0.45, 1.35, 28.06], [2.94, 19.39, 27.82], [0.56, 18.64, 27.41], [1.82, 21.52, 26.92], [4.33, 20.76, 26.5], [1.9, 1.69, 26.24], [4.26, 0.92, 25.81], [2.98, 18.69, 25.35], [0.47, 17.91, 24.93], [2.93, 21.14, 24.65], [0.57, 20.34, 24.24], [1.82, 0.98, 23.83], [4.38, 0.18, 23.29], [1.92, 18.27, 23.08], [4.27, 17.52, 22.58], [3.04, 20.38, 22.26], [0.59, 19.68, 21.75], [2.84, 0.61, 21.58], [0.71, 22.05, 20.53], [1.81, 17.59, 20.63], [4.02, 1.89, 20.02], [3.22, 21.24, 19.9], [4.63, 19.17, 19.4]], "relaxed_positions_A": [[2.5, 3.88, 6.94], [3.0, 1.2, 7.24], [2.45, 5.24, 8.26], [2.5, 2.65, 8.41], [1.34, 1.17, 9.14], [1.3, 3.98, 9.3], [3.79, 5.32, 9.56], [3.87, 2.63, 9.69], [0.01, 1.04, 10.67], [4.82, 4.14, 10.79], [0.97, 2.56, 11.65], [1.08, 5.42, 11.81], [3.49, 1.2, 11.99], [3.4, 4.05, 12.15], [2.39, 2.47, 13.05], [2.47, 0.0, 13.21], [1.41, 3.99, 14.05], [1.32, 1.28, 14.2], [3.74, 2.66, 14.47], [3.86, 5.46, 14.63], [0.08, 3.9, 15.45], [4.85, 1.46, 15.6], [0.96, 5.46, 16.47], [1.22, 2.71, 16.53], [3.84, 4.07, 17.21], [3.49, 1.25, 17.05], [2.38, 5.24, 17.75], [2.57, 2.75, 18.11], [1.31, 1.25, 18.89], [1.18, 3.97, 18.92], [2.5, 9.45, 6.94], [3.0, 6.76, 7.24], [2.45, 10.81, 8.26], [2.5, 8.21, 8.41], [1.34, 6.73, 9.14], [1.3, 9.55, 9.3], [3.79, 10.89, 9.56], [3.87, 8.2, 9.69], [0.01, 6.61, 10.67], [4.82, 9.7, 10.79], [0.97, 8.13, 11.65], [1.08, 10.99, 11.81], [3.49, 6.77, 11.99], [3.4, 9.62, 12.15], [2.39, 8.04, 13.05], [2.47, 5.57, 13.21], [1.43, 9.56, 14.09], [1.33, 6.86, 14.23], [3.77, 8.21, 14.45], [3.85, 11.07, 14.65], [0.03, 9.49, 15.54], [4.82, 7.03, 15.64], [1.02, 11.03, 16.45], [1.1, 8.25, 16.69], [3.49, 9.56, 16.96], [3.41, 6.86, 17.03], [2.41, 10.85, 18.02], [2.43, 8.32, 18.22], [1.21, 6.72, 19.09], [0.93, 9.67, 18.9], [2.5, 15.02, 6.94], [3.0, 12.33, 7.24], [2.45, 16.37, 8.26], [2.5, 13.78, 8.41], [1.34, 12.3, 9.14], [1.3, 15.12, 9.3], [3.79, 16.46, 9.56], [3.87, 13.77, 9.69], [0.01, 12.18, 10.67], [4.82, 15.27, 10.79], [0.97, 13.7, 11.65], [1.08, 16.56, 11.81], [3.49, 12.33, 11.99], [3.4, 15.19, 12.15], [2.39, 13.61, 13.05], [2.47, 11.14, 13.21], [1.44, 15.13, 14.05], [1.31, 12.42, 14.19], [3.76, 13.78, 14.5], [3.87, 16.62, 14.6], [0.08, 15.08, 15.47], [0.02, 12.58, 15.61], [1.06, 16.58, 16.46], [1.29, 13.86, 16.49], [3.69, 15.28, 16.99], [3.65, 12.48, 17.28], [2.48, 16.55, 18.02], [2.47, 14.11, 17.93], [1.14, 12.57, 18.57], [1.32, 15.21, 19.11], [2.5, 20.59, 6.94], [3.0, 17.9, 7.24], [2.45, 21.94, 8.26], [2.5, 19.35, 8.41], [1.34, 17.87, 9.14], [1.3, 20.69, 9.3], [3.79, 22.03, 9.56], [3.87, 19.34, 9.69], [0.01, 17.75, 10.67], [4.82, 20.84, 10.79], [0.97, 19.27, 11.65], [1.08, 22.13, 11.81], [3.49, 17.9, 11.99], [3.4, 20.75, 12.15], [2.39, 19.18, 13.05], [2.47, 16.71, 13.21], [1.44, 20.7, 14.06], [1.31, 17.99, 14.19], [3.76, 19.31, 14.44], [3.88, 22.2, 14.57], [0.02, 20.61, 15.44], [4.85, 18.13, 15.62], [0.97, 22.14, 16.41], [1.16, 19.39, 16.51], [3.51, 20.81, 16.81], [3.57, 18.13, 17.16], [2.31, 22.07, 17.81], [2.43, 19.66, 18.0], [1.31, 18.1, 18.82], [0.84, 20.78, 18.76], [2.99, 7.88, 31.51], [0.55, 7.02, 31.4], [2.85, 2.91, 31.2], [0.5, 9.51, 30.52], [1.75, 5.01, 30.09], [4.23, 4.29, 29.9], [1.79, 7.44, 29.42], [4.17, 6.68, 29.02], [2.92, 9.59, 28.6], [0.39, 8.81, 28.12], [2.87, 4.58, 27.88], [0.49, 3.83, 27.47], [1.76, 6.71, 26.98], [4.26, 5.95, 26.56], [1.84, 9.16, 26.3], [4.19, 8.39, 25.87], [2.92, 3.88, 25.41], [0.42, 3.1, 24.97], [2.86, 6.34, 24.7], [0.5, 5.56, 24.26], [1.76, 8.45, 23.8], [4.27, 7.7, 23.36], [1.84, 3.49, 23.09], [4.19, 2.73, 22.63], [2.94, 5.66, 22.26], [0.47, 4.89, 21.79], [2.87, 8.13, 21.48], [0.49, 7.29, 20.95], [1.56, 2.76, 20.56], [4.17, 9.52, 19.74], [2.78, 6.38, 19.89], [4.31, 4.34, 19.49], [2.99, 15.3, 31.51], [0.55, 14.44, 31.4], [2.85, 10.34, 31.2], [0.5, 16.94, 30.52], [1.75, 12.44, 30.09], [4.23, 11.71, 29.9], [1.79, 14.87, 29.42], [4.17, 14.1, 29.02], [2.92, 17.01, 28.6], [0.39, 16.23, 28.12], [2.87, 12.01, 27.88], [0.49, 11.25, 27.47], [1.76, 14.13, 26.98], [4.26, 13.37, 26.56], [1.84, 16.58, 26.3], [4.19, 15.81, 25.87], [2.92, 11.3, 25.41], [0.41, 10.51, 24.94], [2.86, 13.77, 24.71], [0.5, 12.97, 24.25], [1.78, 15.9, 23.83], [4.3, 15.13, 23.38], [1.84, 10.92, 23.11], [4.21, 10.11, 22.5], [2.94, 13.05, 22.29], [0.41, 12.32, 21.73], [2.88, 15.46, 21.55], [0.55, 14.81, 20.98], [1.71, 10.15, 20.7], [4.05, 16.76, 20.09], [2.02, 12.6, 20.05], [4.24, 12.13, 19.3], [2.99, 0.45, 31.51], [0.55, 21.86, 31.4], [2.85, 17.76, 31.2], [0.5, 2.09, 30.52], [1.75, 19.86, 30.09], [4.23, 19.14, 29.9], [1.79, 22.29, 29.42], [4.17, 21.53, 29.02], [2.92, 2.16, 28.6], [0.39, 1.38, 28.12], [2.87, 19.43, 27.88], [0.49, 18.68, 27.47], [1.76, 21.56, 26.98], [4.26, 20.8, 26.56], [1.84, 1.73, 26.3], [4.19, 0.96, 25.87], [2.92, 18.73, 25.41], [0.42, 17.94, 24.98], [2.87, 21.2, 24.71], [0.51, 20.39, 24.3], [1.78, 1.05, 23.86], [4.33, 0.24, 23.32], [1.86, 18.35, 23.13], [4.22, 17.59, 22.64], [2.98, 20.47, 22.31], [0.54, 19.77, 21.81], [2.76, 0.68, 21.59], [0.67, 22.18, 20.33], [1.77, 17.66, 20.69], [3.97, 1.99, 20.09], [3.15, 21.23, 19.96], [4.67, 19.25, 19.45]], "largest_force_eV_per_A": 0.059}, "notes_on_the_results": {"warnings": ["The joined cell has rearranged, moving an atom of Si in TiSi by 1.7 Å, and another search could end elsewhere.", "Alone, the slab of MoO₂ has rearranged, moving an atom of O by 1.2 Å. Its bare levels are that slab's, and the work is measured against it."]}, "run_times": ["structure search with the learned potential PET-MAD and D3 (216 atoms): 599 s on 16 vCPUs (Intel Xeon).", "r²SCAN+rVV10 relaxation of a slab in our DFT code, 5 runs (96 to 216 atoms): 480 to 2,884 s each on 16 vCPUs (Intel Xeon).", "r²SCAN+rVV10 single point of a slab in our DFT code, 2 runs (216 atoms): 342 to 871 s each on 60 vCPUs (Intel Xeon).", "r²SCAN+rVV10 single point of a slab in our DFT code, 3 runs (96 to 120 atoms): 161 to 295 s each on 16 vCPUs (Intel Xeon)."]}